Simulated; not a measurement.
{"formula": "C15H17FN2O2", "space_group": "P-1", "property": "effective masses", "method": {"name": "r²SCAN+rVV10 without spin–orbit coupling or phonons, as the bare bands' conductivity masses, averaged over each edge's carriers at 300 K", "program": "The DFT code and BoltzTraP2 26.3.1"}, "notes": ["A carrier's mass is the harmonic mean over directions.", "The distance to the next band is the least at one k-point, among the states within 0.1 eV of the edge.", "A density-of-states mass gives the effective density of states at 300 K, and can lie under the conductivity mass where a band isn't parabolic.", "Coordinates of k are in the reciprocal axes of the conventional cell.", "The remaining notes are on the crystal's structure and ground state.", "In a crystal of molecules, the gap in r²SCAN+rVV10 was typically 35 to 45% narrower than by G₀W₀ in our tests."], "structure": {"cell": {"a": 9.324, "b": 9.333, "c": 9.453, "alpha": 112.16, "beta": 92.31, "gamma": 117.78}, "sites": [["C", "2i", 0.0132, 0.1465, 0.4316], ["C", "2i", 0.0093, 0.7965, 0.9791], ["C", "2i", 0.0413, 0.6946, 0.3262], ["C", "2i", 0.0706, 0.2757, 0.5929], ["C", "2i", 0.1576, 0.9482, 0.6462], ["C", "2i", 0.172, 0.3383, 0.1121], ["C", "2i", 0.1583, 0.1436, 0.3878], ["C", "2i", 0.1666, 0.0316, 0.2369], ["C", "2i", 0.209, 0.7875, 0.4033], ["C", "2i", 0.2658, 0.9132, 0.5633], ["C", "2i", 0.2944, 0.2665, 0.5214], ["C", "2i", 0.3118, 0.7022, 0.7676], ["C", "2i", 0.3717, 0.6261, 0.8521], ["C", "2i", 0.4754, 0.7513, 0.0188], ["C", "2i", 0.4709, 0.3127, 0.5501], ["H", "2i", 0.0744, 0.7299, 0.9938], ["H", "2i", 0.0765, 0.8812, 0.922], ["H", "2i", 0.1777, 0.4236, 0.2318], ["H", "2i", 0.2039, 0.05, 0.768], ["H", "2i", 0.2389, 0.2711, 0.1216], ["H", "2i", 0.2362, 0.4237, 0.055], ["H", "2i", 0.2253, 0.7374, 0.8239], ["H", "2i", 0.25, 0.6117, 0.6425], ["H", "2i", 0.2942, 0.7638, 0.337], ["H", "2i", 0.3984, 0.9861, 0.6223], ["H", "2i", 0.402, 0.7984, 0.0892], ["H", "2i", 0.4205, 0.8279, 0.7809], ["H", "2i", 0.4167, 0.1286, 0.9789], ["H", "2i", 0.4435, 0.5549, 0.445], ["H", "2i", 0.4832, 0.2109, 0.4561], ["H", "2i", 0.5179, 0.6858, 0.0693], ["H", "2i", 0.51, 0.3222, 0.6653], ["O", "2i", 0.0129, 0.9124, 0.1341], ["O", "2i", 0.2939, 0.0395, 0.2012], ["N", "2i", 0.2412, 0.3476, 0.6415], ["N", "2i", 0.3451, 0.4645, 0.7966], ["F", "2i", 0.0125, 0.4226, 0.8295]], "relaxed_in": "r²SCAN+rVV10", "starting_structure": "a measured one from the Crystallography Open Database"}, "values": {"electron_mass_mₑ": 4.3, "electron_masses_by_direction_mₑ": {"at 7° from [110]": 2.7, "at 9° from [1−1−1]": 4.2, "at 14° from [101]": 11}, "electron_density_of_states_mass_mₑ": 5.0, "effective_density_of_conduction_states_at_300_K_per_cm3": 2.8e+20, "conduction_bottom_at": "zone-boundary point k = (0.5, −0.5, 0)", "distance_to_the_next_conduction_band_eV": 0.1, "hole_mass_mₑ": 18, "hole_masses_by_direction_mₑ": {"at 12° from [01−1]": 10, "at 14° from [011]": 22, "at 18° from the normal to the bc plane": 42}, "hole_density_of_states_mass_mₑ": 13, "effective_density_of_valence_states_at_300_K_per_cm3": 1.2e+21, "valence_top_at": "near k = (0.2, 0, 0.17)", "distance_to_the_next_valence_band_eV": 0.0}, "ground_state": {"method": "r²SCAN+rVV10", "program": "dft", "energy_above_hull_meV_per_atom": 220, "magnetic_order": "none"}, "notes_on_the_results": {"notes": ["The remaining notes are on the crystal's structure and ground state.", "Its volume ends 9% smaller than in the measured structure from which it began. The calculation leaves out thermal and zero-point expansion."], "on_the_method": {"known_error": "We have no test on crystals of molecules or on bands as narrow as its electrons' and holes', whose masses depend strongly on the functional, and whose real carriers often hop as small polarons."}}, "run_times": {"this_property": ["r²SCAN+rVV10 single point with band energies, 5 runs (74 atoms, 3×3×3 k-mesh): from 8 s (bands at 2 k-points) to 2.0 min (bands at 320 k-points) on 16 vCPUs, summing to 5.0 min.", "BoltzTraP2, band interpolation and Boltzmann transport (74 atoms, 6 bands, 312 irreducible k-points): 2 s on 4 vCPUs (AMD EPYC).", "Together these used 81 vCPU-minutes."]}}